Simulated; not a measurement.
{"formula": "CoIr2", "space_group": "I4/mmm", "property": "orbital make-up of the electronic states", "method": {"name": "r²SCAN, with Löwdin's projections of the states", "program": "our DFT code", "known_error": "In our tests on 61 crystals, our DFT code and VASP agreed within 0.05 eV on a centre and 1 point on a share nine times in ten, but another choice of orbitals often changes a share by 10 to 60% of itself, and typically moves a centre by 0.1 eV, or by 0.3 for an early metal's d and 0.7 for a metal's p."}, "notes": ["Our DFT code projects the states on free atoms' orbitals, made orthogonal by Löwdin's method, and our own script averages over energy, so counts and shares are approximate.", "A shell's centre is the mean energy of the middle 80% of its filled states, over all its element's atoms, and its marks are the means around their 10% and 90% points. Its count includes its share of the bonds, so a formally empty shell has one too.", "Energies are from the Fermi level, and states are counted down to −12 eV. A shell may have gaps between its marks, so its centre is a mean and needn't be a level. Weight in a distant band can pull a mark far out, and the centre too.", "Densities of states are of both spins, and are converged to about 5%, except beside narrow peaks and in dips. Those at the Fermi level are averaged over about 0.1 eV, so beside a steep edge they take in its tail.", "The rest of the states lies in shells that aren't named, such as most elements' outer s, or in no orbital, as between the atoms. Most metals' empty p shells aren't projected on, so their neighbours' counts and shares take in part of that weight.", "These states are calculated without spin–orbit coupling, which would split Ir 5d.", "The remaining notes are on the crystal's structure and ground state.", "r²SCAN puts the magnetic metals Cr, Fe and Co too low in energy beside many of their compounds, so one that has been made can seem unstable, most of all where that element is among its competing phases.", "r²SCAN can give a metal moments that are too large, or that the real one lacks, and can choose the wrong order."], "values": {"filled_shells": {"Co 3d": {"electrons_per_atom": 7.6, "centre_eV": -2.78, "lower_mark_eV": -5.1, "upper_mark_eV": -0.6}, "Ir 5d": {"electrons_per_atom": 7.9, "centre_eV": -3.78, "lower_mark_eV": -6.6, "upper_mark_eV": -0.8}}, "states_at_the_fermi_level_per_eV_per_atom": 0.98, "mean_states_per_eV_per_atom_in_ranges_from_the_fermi_level": {"−1.5 to 0 eV": 1.14, "−0.3 to 0 eV": 0.98, "0 to 0.3 eV": 0.91, "0 to 1.5 eV": 1.08}, "shares_at_the_fermi_level_percent": {"Ir 5d": 61, "Co 3d": 33, "the rest": 6}, "states_at_the_fermi_level_per_eV_per_atom_of_its_element": {"Co 3d": 0.97, "Ir 5d": 0.9}}, "structure": {"cell": {"a": 2.692, "c": 10.93}, "sites": [["Co", "2a", 0, 0, 0], ["Ir", "4e", 0, 0, 0.3377]], "relaxed_in": "r²SCAN", "starting_structure": "a calculated one from the Alexandria database"}, "ground_state": {"method": "r²SCAN", "program": "our DFT code", "energy_above_hull_meV_per_atom": 49, "magnetic_order": "antiferromagnetic"}, "notes_on_the_results": {"notes": ["Within 1.5 eV of the Fermi level the density of states, per eV and atom and averaged over about 0.1 eV, is highest (1.57) at +1.10 eV. Within 1.5 eV of the Fermi level it is lowest (0.48) at the upper end of that range."]}, "run_times": {"this_property": ["Our DFT code, r²SCAN single point with density of states (6 atoms, 676 k-points, 3,456-point k-mesh for the density of states, spin-polarised): 19 s on 16 vCPUs (AMD EPYC)."]}}